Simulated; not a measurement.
{"formula": "PdAs2O6", "space_group": "P-31m", "property": "surface energy and band edges", "of": {"face": "(1 0 -1 0)", "termination": "2 O, with As at 0.16 Å beneath it as cut"}, "method": {"name": "r²SCAN on a slab, with HSE06 for the band edges that are marked so", "program": "dft", "known_error": "Magnets with a gap are untested, and on ten faces of other crystals ionisation energies were on average 0.8 eV too low in r²SCAN and 0.4 eV off in HSE06, and up to 1.7 and 1.1 too low."}, "notes": ["The slab was started in the crystal's magnetic order, and no other was tried at the face.", "The band edges are the crystal's own, and leave out the face's states in the gap.", "The moments are sizes, for each element's outermost atoms, however deep those lie. Each is within a sphere whose radius is about 0.4 of its atom's shortest bond, so a change in that bond at the face changes the value by that alone.", "The cut breaks 17.6 As–O (1.83 Å) bonds per nm², for the two new faces together.", "The slab's atoms weren't shaken in DFT, so any distortion that orders the orbitals at the face may have been missed. In our tests with a U on six faces whose ions have a choice of orbitals, shaking lowered two surface energies, by 12 and 23%.", "The slab is bare and stoichiometric. A learned potential (PET-OMat) chose its cut and starting positions, from which r²SCAN relaxed it, with its middle held. A reconstruction may have been missed.", "The remaining notes are on the crystal's structure and ground state.", "r²SCAN can choose the wrong magnetic order, or give one to a crystal that really has none."], "caution": "Some of these results are doubtful; see the notes after them.", "structure": {"cell": {"a": 4.842, "c": 4.688}, "sites": [["Pd", "1a", 0, 0, 0], ["As", "2d", "1/3", "2/3", 0.5], ["O", "6k", 0.3719, 0, 0.2838]], "relaxed_in": "r²SCAN", "starting_structure": "a calculated one from the Materials Project", "slab": {"atoms": 90, "thickness_A": 21.0, "surface_cell": {"a": 4.84, "b": 9.38, "gamma": 90.0}}}, "values": {"surface_energy_J_per_m2": 1.23, "ionisation_energy_eV": 9.32, "electron_affinity_eV": 7.41, "ionisation_energy_hse06_eV": 10.52, "electron_affinity_hse06_eV": 7.06, "gap_at_face_eV": 0.98, "filled_surface_states_above_valence_top_eV": 0.74, "empty_surface_states_below_conduction_bottom_eV": 0.19, "tensile_surface_stress_averaged_over_directions_N_per_m": 1.7, "outer_atoms_move_out_from_slab_middle_A": {"O": {"least": -0.05, "greatest": 1.05}}, "moment_within_spheres_of_topmost_atoms_μB": {"Pd": 0.01}, "their_moment_within_spheres_in_the_crystal_μB": {"Pd": 1.36}}, "ground_state": {"method": "r²SCAN", "program": "dft", "energy_above_hull_meV_per_atom": 0, "magnetic_order": "antiferromagnetic"}, "notes_on_the_results": {"notes": ["Relaxing moves O atoms by up to 1.9 Å, so the values are of a face that has rearranged, and may no longer end as it was cut.", "The remaining notes are on the crystal's structure and ground state.", "Without a U, the gap in r²SCAN of a compound with moments on an open d shell can be several times too narrow."]}, "run_times": {"this_property": ["The learned potential PET-OMat, first guess at the structure, which DFT may not use (18 atoms): 8 s on 4 vCPUs (AMD EPYC).", "The learned potential PET-OMat, screening and relaxations of candidate slabs, 4 runs: from 1.9 min (at most 96 atoms, 1 face) to 7.4 min (at most 96 atoms, 7 faces) on 16 vCPUs (AMD EPYC), summing to 17 min.", "r²SCAN relaxation in a fixed cell, 4 runs (spin-polarised, cell with vacuum): from 39 s (54 atoms, 8 k-points, 6 steps) to 6.5 min (108 atoms, 16 k-points, 6 steps) on 16 vCPUs (AMD EPYC), summing to 9.7 min.", "r²SCAN single point (108 atoms, 36 k-points, spin-polarised, cell with vacuum): 14 s on one H100 GPU.", "r²SCAN single point, 4 runs (spin-polarised): from 23 s (36 atoms, 96 k-points) to 3.2 min (18 atoms, 1,152 k-points) on 16 vCPUs (AMD EPYC), summing to 6.7 min.", "r²SCAN single point (18 atoms, 162 k-points, spin-polarised): 81 s on 4 vCPUs (Intel Xeon Platinum 8124M).", "r²SCAN relaxation in a fixed cell, 3 runs (spin-polarised, cell with vacuum): from 72 s (108 atoms, 15 k-points, 2 steps) to 13 min (162 atoms, 16 k-points, 7 steps) on 16 vCPUs (AMD EPYC), summing to 17 min.", "r²SCAN single point, 6 runs (spin-polarised, cell with vacuum): from 37 s (54 atoms, 8 k-points) to 14 min (162 atoms, 36 k-points) on 16 vCPUs (AMD EPYC), summing to 22 min.", "HSE06 single point with band energies (18 atoms, 48 k-points, bands at 5 k-points, spin-polarised): 28 s on 16 vCPUs (AMD EPYC).", "r²SCAN single point with band energies (18 atoms, 48 k-points, bands at 1 k-point, spin-polarised): 8 s on 4 vCPUs (AMD EPYC).", "r²SCAN single point with band energies, 2 runs (bands at 22 k-points, spin-polarised, cell with vacuum): 3.0 min (90 atoms, 18 k-points) and 3.2 min (108 atoms, 24 k-points) on 16 vCPUs (AMD EPYC).", "HSE06 single point (108 atoms, 10 k-points, spin-polarised, cell with vacuum): 74 min on 32 vCPUs (Intel Xeon).", "HSE06 single point, 2 runs (8 k-points, spin-polarised, cell with vacuum): 7.3 min (72 atoms) and 8.3 min (54 atoms) on 16 vCPUs (AMD EPYC).", "Together these used 65 vCPU-hours and 14 s of an H100.", "These runs were for 3 cuts of its faces together."]}}